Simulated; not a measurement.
{"formula": "(NH4)2PtI6", "space_group": "Fm-3m", "property": "effective masses", "method": {"name": "r²SCAN+rVV10 without spin–orbit coupling or phonons, as the bare bands' conductivity masses, averaged over each edge's carriers at 300 K", "program": "The DFT code and BoltzTraP2 26.3.1", "known_error": "We have no test on crystals of molecules, whose masses depend strongly on the functional, and whose real carriers often hop as small polarons."}, "notes": ["The distance to the next band is the least at one k-point, among the states within 0.1 eV of the edge.", "Spin–orbit coupling on its heavy atoms can change the masses markedly.", "Spin–orbit coupling splits a degenerate valence top, and in our tests on nine cubic crystals made the holes' density-of-states mass 1.8 times lighter."], "caution": "Some of these results are doubtful; see the notes after them.", "structure": {"cell": {"a": 11.109}, "sites": [["N", "8c", 0.25, 0.25, 0.25], ["H", "32f", 0.3034, 0.3034, 0.3034], ["Pt", "4a", 0, 0, 0], ["I", "24e", 0.2415, 0, 0]], "relaxed_in": "r²SCAN+rVV10", "starting_structure": "a calculated one, made by putting other elements into a structure from the Materials Project or the Crystallography Open Database and relaxing it with the learned potential PET-OMat"}, "values": {"electron_mass_mₑ": 0.31, "electron_density_of_states_mass_mₑ": 0.63, "effective_density_of_conduction_states_at_300_K_per_cm3": 1.2e+19, "conduction_bottom_at": "X", "distance_to_the_next_conduction_band_eV": 1.35, "hole_mass_mₑ": 0.95, "hole_density_of_states_mass_mₑ": 4.2, "effective_density_of_valence_states_at_300_K_per_cm3": 2.1e+20, "valence_top_at": "Γ", "distance_to_the_next_valence_band_eV": 0.0}, "ground_state": {"method": "r²SCAN+rVV10", "program": "dft", "energy_above_hull_meV_per_atom": 0, "magnetic_order": "none"}, "notes_on_the_results": {"notes": ["Three bands meet at the valence top, to within 5 meV.", "The gap of these bands, 0.36 eV, is well under HSE06's with spin–orbit coupling, 0.82, so their edges may be other states than the real ones, or have other shapes.", "The remaining notes are on the crystal's structure and ground state.", "In r²SCAN+rVV10, a gap as narrow as this crystal's is often half the real one, or less."]}, "run_times": {"this_property": ["r²SCAN+rVV10 single point with band energies (17 atoms, 4×4×4 k-mesh, bands at 16 k-points): 25 s on 4 vCPUs (Intel Xeon).", "r²SCAN+rVV10 single point with band energies, 5 runs (17 atoms, 4×4×4 k-mesh): from 8 s (bands at 36 k-points) to 48 s (bands at 320 k-points) on 16 vCPUs (Intel Xeon), summing to 2.0 min.", "BoltzTraP2, band interpolation and Boltzmann transport (17 atoms, 7 bands, 281 irreducible k-points): 10 s on 4 vCPUs (Intel Xeon).", "Together these used 34 vCPU-minutes."]}}